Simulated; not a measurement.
{"formula": "Sr4Nb2O9", "space_group": "P6_3/m", "property": "infrared spectrum", "method": {"name": "r²SCAN, from the harmonic vibrations at Γ and the Born charges", "program": "dft", "known_error": "In our tests of r²SCAN on 200 measured infrared and Raman lines of 41 crystals, half of the frequencies were within 1.6% and nine in ten within 7%, soft ones worst, but no intensity was compared with a measurement."}, "notes": ["By symmetry, the optical modes are 7Ag + 6E1g + 8E2g, seen in Raman spectra alone; 7Au + 8E1u, seen in infrared spectra alone; and 7Bg + 8Bu + 7E2u, seen in neither.", "Only a few kinds of bond are examined in naming a mode's motion, so it may also stretch others.", "The lines are at their harmonic, transverse frequencies. Stability away from Γ wasn't calculated. Intensities are areas, averaged over directions and for a mole of the formula as it's written. A relative one has the largest as 100, and is null where symmetry forbids the line. Brackets give the direction of the field that is absorbed. Only the main shares of the kinetic energy are given.", "The remaining notes are on the crystal's structure and ground state.", "In a wide-gap oxide of Ti, V, Nb, Ta, Mo or W, the gap in r²SCAN is typically 0 to 15% below the measured edge of absorption, by our tests."], "values": {"infrared_active_lines": 15, "strongest_line_cm-1": 644, "its_intensity_km_per_mol": 4752, "total_intensity_km_per_mol": 12252, "highest_polar_longitudinal_frequency_cm-1": 789, "lines": [{"frequency_cm-1": 49, "symmetry": "Au (∥ c)", "relative_intensity": 2, "raman_active": false, "kinetic_energy": "Sr 70%, O 15%"}, {"frequency_cm-1": 52, "symmetry": "E2g", "relative_intensity": null, "raman_active": true, "kinetic_energy": "Sr 43%, Nb 29%, O 28%"}, {"frequency_cm-1": 53, "symmetry": "E2u", "relative_intensity": null, "raman_active": false, "kinetic_energy": "Sr 41%, O 33%, Nb 26%", "motion": "turns Nb₂O₉ groups"}, {"frequency_cm-1": 61, "symmetry": "E1g", "relative_intensity": null, "raman_active": true, "kinetic_energy": "O 51%, Sr 27%, Nb 22%", "motion": "turns Nb₂O₉ groups"}, {"frequency_cm-1": 64, "symmetry": "Bg", "relative_intensity": null, "raman_active": false, "kinetic_energy": "Sr 82%"}, {"frequency_cm-1": 69, "symmetry": "Bg", "relative_intensity": null, "raman_active": false, "kinetic_energy": "Sr 85%"}, {"frequency_cm-1": 101, "symmetry": "Au (∥ c)", "relative_intensity": 0, "raman_active": false, "kinetic_energy": "Sr 85%"}, {"frequency_cm-1": 104, "symmetry": "E1u (⊥ c)", "relative_intensity": 11, "raman_active": false, "kinetic_energy": "O 56%, Sr 42%"}, {"frequency_cm-1": 109, "symmetry": "E2g", "relative_intensity": null, "raman_active": true, "kinetic_energy": "Sr 52%, O 47%"}, {"frequency_cm-1": 118, "symmetry": "E2u", "relative_intensity": null, "raman_active": false, "kinetic_energy": "Sr 47%, O 46%"}, {"frequency_cm-1": 121, "symmetry": "Bg", "relative_intensity": null, "raman_active": false, "kinetic_energy": "Nb 55%, Sr 28%, O 17%", "motion": "shifts Nb₂O₉ groups"}, {"frequency_cm-1": 132, "symmetry": "Ag", "relative_intensity": null, "raman_active": true, "kinetic_energy": "Sr 96%"}, {"frequency_cm-1": 138, "symmetry": "E1u (⊥ c)", "relative_intensity": 4, "raman_active": false, "kinetic_energy": "Sr 82%, O 16%"}, {"frequency_cm-1": 138, "symmetry": "Bu", "relative_intensity": null, "raman_active": false, "kinetic_energy": "Sr 95%"}, {"frequency_cm-1": 160, "symmetry": "Bu", "relative_intensity": null, "raman_active": false, "kinetic_energy": "Sr 72%, O 17%"}, {"frequency_cm-1": 162, "symmetry": "E1g", "relative_intensity": null, "raman_active": true, "kinetic_energy": "O 49%, Sr 39%"}, {"frequency_cm-1": 169, "symmetry": "E2u", "relative_intensity": null, "raman_active": false, "kinetic_energy": "Sr 77%, O 23%"}, {"frequency_cm-1": 174, "symmetry": "E2g", "relative_intensity": null, "raman_active": true, "kinetic_energy": "Sr 72%, O 26%"}, {"frequency_cm-1": 175, "symmetry": "E1u (⊥ c)", "relative_intensity": 2, "raman_active": false, "kinetic_energy": "Sr 87%"}, {"frequency_cm-1": 185, "symmetry": "Au (∥ c)", "relative_intensity": 7, "raman_active": false, "kinetic_energy": "Sr 82%, O 16%"}, {"frequency_cm-1": 196, "symmetry": "E1g", "relative_intensity": null, "raman_active": true, "kinetic_energy": "Nb 51%, Sr 33%, O 17%"}, {"frequency_cm-1": 203, "symmetry": "E2u", "relative_intensity": null, "raman_active": false, "kinetic_energy": "Nb 51%, Sr 32%, O 17%"}, {"frequency_cm-1": 212, "symmetry": "Bu", "relative_intensity": null, "raman_active": false, "kinetic_energy": "O 89%", "motion": "turns Nb₂O₉ groups"}, {"frequency_cm-1": 213, "symmetry": "E1u (⊥ c)", "relative_intensity": 29, "raman_active": false, "kinetic_energy": "O 49%, Sr 33%, Nb 18%"}, {"frequency_cm-1": 214, "symmetry": "E2g", "relative_intensity": null, "raman_active": true, "kinetic_energy": "O 52%, Sr 30%, Nb 18%"}, {"frequency_cm-1": 215, "symmetry": "Ag", "relative_intensity": null, "raman_active": true, "kinetic_energy": "O 84%", "motion": "turns Nb₂O₉ groups"}, {"frequency_cm-1": 255, "symmetry": "Au (∥ c)", "relative_intensity": 2, "raman_active": false, "kinetic_energy": "O 70%, Nb 23%", "motion": "bends Nb₂O₉ groups"}, {"frequency_cm-1": 263, "symmetry": "Ag", "relative_intensity": null, "raman_active": true, "kinetic_energy": "O 59%, Nb 41%", "motion": "bends Nb₂O₉ groups"}, {"frequency_cm-1": 275, "symmetry": "Bg", "relative_intensity": null, "raman_active": false, "kinetic_energy": "O 91%", "motion": "bends Nb₂O₉ groups"}, {"frequency_cm-1": 279, "symmetry": "Bu", "relative_intensity": null, "raman_active": false, "kinetic_energy": "Nb 42%, O 40%, Sr 18%", "motion": "bends Nb₂O₉ groups"}, {"frequency_cm-1": 318, "symmetry": "E2g", "relative_intensity": null, "raman_active": true, "kinetic_energy": "O 75%, Nb 22%", "motion": "stretches Nb–O"}, {"frequency_cm-1": 319, "symmetry": "E1u (⊥ c)", "relative_intensity": 24, "raman_active": false, "kinetic_energy": "O 76%, Nb 21%", "motion": "stretches Nb–O"}, {"frequency_cm-1": 323, "symmetry": "Bu", "relative_intensity": null, "raman_active": false, "kinetic_energy": "O 78%, Nb 20%", "motion": "bends Nb₂O₉ groups"}, {"frequency_cm-1": 328, "symmetry": "Ag", "relative_intensity": null, "raman_active": true, "kinetic_energy": "O 86%", "motion": "bends Nb₂O₉ groups"}, {"frequency_cm-1": 334, "symmetry": "E2u", "relative_intensity": null, "raman_active": false, "kinetic_energy": "O 97%", "motion": "bends Nb₂O₉ groups"}, {"frequency_cm-1": 336, "symmetry": "Au (∥ c)", "relative_intensity": 18, "raman_active": false, "kinetic_energy": "O 86%", "motion": "bends Nb₂O₉ groups"}, {"frequency_cm-1": 344, "symmetry": "E1g", "relative_intensity": null, "raman_active": true, "kinetic_energy": "O 99%", "motion": "bends Nb₂O₉ groups"}, {"frequency_cm-1": 365, "symmetry": "E1u (⊥ c)", "relative_intensity": 21, "raman_active": false, "kinetic_energy": "O 86%", "motion": "bends Nb₂O₉ groups"}, {"frequency_cm-1": 370, "symmetry": "E2g", "relative_intensity": null, "raman_active": true, "kinetic_energy": "O 88%", "motion": "bends Nb₂O₉ groups"}, {"frequency_cm-1": 376, "symmetry": "Ag", "relative_intensity": null, "raman_active": true, "kinetic_energy": "O 79%, Nb 18%", "motion": "bends Nb₂O₉ groups"}, {"frequency_cm-1": 377, "symmetry": "Bg", "relative_intensity": null, "raman_active": false, "kinetic_energy": "O 94%", "motion": "bends Nb₂O₉ groups"}, {"frequency_cm-1": 382, "symmetry": "Bu", "relative_intensity": null, "raman_active": false, "kinetic_energy": "O 84%", "motion": "bends Nb₂O₉ groups"}, {"frequency_cm-1": 444, "symmetry": "E1u (⊥ c)", "relative_intensity": 2, "raman_active": false, "kinetic_energy": "O 99%", "motion": "bends Nb₂O₉ groups"}, {"frequency_cm-1": 445, "symmetry": "E2g", "relative_intensity": null, "raman_active": true, "kinetic_energy": "O 99%", "motion": "bends Nb₂O₉ groups"}, {"frequency_cm-1": 454, "symmetry": "E2u", "relative_intensity": null, "raman_active": false, "kinetic_energy": "O 98%", "motion": "stretches Nb–O antisymmetrically"}, {"frequency_cm-1": 455, "symmetry": "E1g", "relative_intensity": null, "raman_active": true, "kinetic_energy": "O 98%", "motion": "stretches Nb–O antisymmetrically"}, {"frequency_cm-1": 522, "symmetry": "Au (∥ c)", "relative_intensity": 26, "raman_active": false, "kinetic_energy": "O 88%", "motion": "stretches Nb–O"}, {"frequency_cm-1": 530, "symmetry": "Ag", "relative_intensity": null, "raman_active": true, "kinetic_energy": "O 94%", "motion": "stretches Nb–O symmetrically"}, {"frequency_cm-1": 530, "symmetry": "Bu", "relative_intensity": null, "raman_active": false, "kinetic_energy": "O 94%", "motion": "stretches Nb–O symmetrically"}, {"frequency_cm-1": 606, "symmetry": "Bg", "relative_intensity": null, "raman_active": false, "kinetic_energy": "O 87%", "motion": "stretches Nb–O"}, {"frequency_cm-1": 641, "symmetry": "E2u", "relative_intensity": null, "raman_active": false, "kinetic_energy": "O 86%", "motion": "stretches Nb–O antisymmetrically"}, {"frequency_cm-1": 644, "symmetry": "E1u (⊥ c)", "relative_intensity": 100, "raman_active": false, "kinetic_energy": "O 84%, Nb 16%", "motion": "stretches Nb–O antisymmetrically"}, {"frequency_cm-1": 648, "symmetry": "E1g", "relative_intensity": null, "raman_active": true, "kinetic_energy": "O 87%", "motion": "stretches Nb–O antisymmetrically"}, {"frequency_cm-1": 652, "symmetry": "E2g", "relative_intensity": null, "raman_active": true, "kinetic_energy": "O 84%, Nb 16%", "motion": "stretches Nb–O antisymmetrically"}, {"frequency_cm-1": 753, "symmetry": "Au (∥ c)", "relative_intensity": 11, "raman_active": false, "kinetic_energy": "O 99%", "motion": "stretches Nb–O symmetrically"}, {"frequency_cm-1": 794, "symmetry": "Bg", "relative_intensity": null, "raman_active": false, "kinetic_energy": "O 96%", "motion": "stretches Nb–O symmetrically"}, {"frequency_cm-1": 799, "symmetry": "Bu", "relative_intensity": null, "raman_active": false, "kinetic_energy": "O 95%", "motion": "stretches Nb–O symmetrically"}, {"frequency_cm-1": 803, "symmetry": "Ag", "relative_intensity": null, "raman_active": true, "kinetic_energy": "O 95%", "motion": "stretches Nb–O symmetrically"}]}, "structure": {"cell": {"a": 5.883, "c": 15.692}, "sites": [["Sr", "2a", 0, 0, 0.25], ["Sr", "2b", 0, 0, 0], ["Sr", "4f", "1/3", "2/3", 0.1389], ["Nb", "4f", "1/3", "2/3", 0.6542], ["O", "6h", 0.448, 0.0374, 0.25], ["O", "12i", 0.0826, 0.3501, 0.6032]], "relaxed_in": "r²SCAN", "starting_structure": "a calculated one from the Materials Project"}, "ground_state": {"method": "r²SCAN", "program": "dft", "energy_above_hull_meV_per_atom": 0, "magnetic_order": "none"}, "notes_on_the_results": {"notes": ["The Born charges, as means over directions and each element's atoms, are 2.61 for Sr, 4.88 for Nb and −2.24 for O. A line's dipole needn't follow from the mean Born charges, since their principal values run from 1.63 to 3.67 for Sr and from −3.77 to −1.29 for O.", "The remaining notes are on the crystal's structure and ground state.", "The crystal's relaxation began in space group P-1 with 30 atoms in the primitive cell, and ended within 0.03 Å of the higher symmetry of space group P6_3/m."]}, "run_times": {"this_property": ["r²SCAN DFPT Γ-point phonons, permittivity and Born charges with their ground state (30 atoms, 24 k-points, further k-points of its own for the field's response): 1.9 min on 16 vCPUs (AMD EPYC)."]}}